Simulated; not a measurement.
{"material": "amorphous Sb₂₆Se₅₂S₂₂", "nominal_atomic_percent": {"S": 22.0, "Sb": 26.0, "Se": 52.0}, "how_its_cells_were_made": "A learned potential (a NEP) cooled 6 melts of about 100 atoms (starting temperature 1200 K) at 0.7 K/ps, under 0.3 GPa, and another, PET-MAD, annealed them. VASP, in r²SCAN+rVV10 without spin, then relaxed each glass's atoms and volume at 0 K. The melts were cooled under a load, which was chosen to bring six trial glasses near their measured densities. So fast a quench leaves more disorder than a real glass has, and the composition may really crystallise or unmix.", "cell": "Number 5 of 6. One cell's values scatter about the glass's.", "atoms_in_the_cell": {"S": 22, "Sb": 26, "Se": 52}, "structure": {"method": "A learned potential's quench, last relaxed in r²SCAN+rVV10 by our DFT code.", "cubic_cell_side_angstrom": 14.446, "positions_angstrom": {"S": [[7.7, 2.12, 14.02], [5.26, 1.24, 11.96], [3.43, 9.13, 3.48], [4.89, 12.01, 1.67], [4.64, 5.67, 7.89], [14.31, 11.43, 10.6], [13.02, 9.71, 6.35], [10.12, 9.28, 4.29], [1.94, 11.49, 6.55], [6.47, 12.34, 8.8], [9.49, 13.12, 14.14], [14.25, 13.14, 4.21], [4.57, 3.41, 2.33], [3.4, 11.61, 9.91], [5.85, 2.62, 13.56], [13.45, 6.24, 5.05], [8.41, 7.66, 1.79], [10.45, 5.03, 4.36], [10.94, 3.91, 10.66], [9.27, 6.41, 10.47], [2.47, 4.04, 10.32], [1.32, 11.86, 0.63]], "Sb": [[8.26, 4.05, 5.04], [9.28, 1.1, 2.73], [12.3, 11.63, 11.98], [9.16, 11.38, 1.43], [7.61, 7.5, 9.06], [12.04, 10.91, 4.42], [10.84, 7.97, 2.35], [7.16, 13.9, 14.28], [8.93, 11.05, 10.27], [3.19, 11.66, 3.41], [1.75, 8.96, 12.19], [8.17, 5.25, 1.41], [5.42, 0.17, 5.24], [0.56, 4.2, 3.32], [12.4, 0.21, 4.9], [0.38, 8.37, 5.37], [3.89, 9.17, 9.88], [8.99, 7.4, 12.74], [0.53, 4.42, 7.28], [0.67, 4.77, 11.88], [1.42, 7.68, 1.65], [12.92, 12.1, 8.5], [4.22, 11.83, 7.59], [1.37, 13.83, 6.03], [3.64, 11.83, 14.01], [11.47, 5.79, 6.46]], "Se": [[13.94, 14.29, 11.73], [9.64, 5.05, 13.78], [5.54, 6.47, 4.16], [2.12, 6.2, 3.74], [14.14, 14.36, 7.95], [8.34, 4.19, 7.66], [7.83, 12.92, 7.2], [5.51, 8.52, 2.95], [11.24, 13.3, 10.15], [9.69, 9.96, 8.0], [9.0, 2.0, 8.4], [3.69, 9.26, 13.95], [13.74, 6.04, 1.09], [8.17, 10.74, 6.34], [6.97, 0.03, 11.53], [2.49, 4.16, 1.27], [5.41, 6.13, 9.89], [12.98, 1.82, 12.56], [1.47, 2.6, 8.97], [13.12, 7.1, 13.5], [11.0, 12.75, 6.04], [11.28, 9.99, 0.76], [7.32, 9.95, 0.06], [4.76, 9.21, 7.44], [6.52, 11.52, 12.95], [5.87, 5.58, 0.19], [4.1, 0.08, 7.5], [14.07, 9.24, 13.76], [9.24, 2.49, 10.67], [5.35, 11.91, 5.01], [7.02, 9.26, 10.85], [2.17, 2.6, 14.13], [7.24, 6.6, 5.77], [5.23, 3.56, 7.65], [1.39, 14.11, 0.42], [2.43, 6.51, 12.67], [6.34, 7.14, 12.96], [5.01, 3.36, 5.4], [14.3, 8.2, 9.81], [14.4, 9.39, 3.01], [12.53, 3.51, 7.18], [4.64, 1.33, 1.84], [12.79, 2.76, 10.36], [9.35, 1.52, 5.27], [13.7, 5.91, 9.92], [1.43, 2.84, 5.31], [1.71, 14.34, 12.55], [3.31, 0.39, 3.61], [11.5, 14.21, 2.5], [10.98, 9.57, 11.0], [1.81, 8.31, 8.47], [7.56, 13.66, 2.81]]}}, "density": {"method": "The volume that VASP's r²SCAN+rVV10 gave after the learned potential's quench.", "known_error": "It was about 4% under the measured density in 32 chalcogenide glasses and films.", "g_per_cm3": 4.39}, "thermal_conductivity": {"method": "Calculated by the harmonic theory of Allen and Feldman, in r²SCAN+rVV10 without spin, by our plane-wave PAW DFT code. That relaxed the cell's atoms again at its volume, to 0.003 eV/Å, and found its force constants by perturbation theory, at 300 eV and Γ. They were interpolated to 4×4×4 wavevectors. The long-ranged forces of the Born charges are left out in this cell, where the filled and empty levels at that k-point, which may be a defect's, lie within 0.5 eV, and the levels there are smeared by 0.05 eV. A mode's diffusivity sums its couplings to the others by the heat flux, and we gave that sum's delta function a Gaussian's standard deviation of 0.38 meV, which is four spacings of the lower half of the modes. The modes have Bose–Einstein statistics, and the structure is frozen at every temperature. Anharmonicity, the long free paths of sound waves, any electrons' heat and a film's interfaces are left out.", "known_error": "It usually reads low, and it failed its check on changes. For about 35 chalcogenide glasses and films at room temperature, it gave a median of about 0.75 of the measured value, and 0.6 to 1.15 for eight in ten. Most bulk selenides read about 0.7, as did Ge₂Sb₂Te₅, the best-measured film, while one laboratory's films and two Te-rich glasses mostly read high. It followed the changes among bulk Ge–Ga–Se glasses, but among like tellurides it did worse than assuming none. Other temperatures are unchecked, and many such glasses soften or crystallise below 600 K.", "at_300_k_w_per_m_k": 0.145, "along_x_y_and_z_at_300_k_w_per_m_k": [0.146, 0.144, 0.144], "by_temperature_w_per_m_k": {"100 K": 0.133, "150 K": 0.14, "200 K": 0.143, "250 K": 0.144, "300 K": 0.145, "400 K": 0.145, "500 K": 0.146, "600 K": 0.146}}, "run_times": ["r²SCAN+rVV10 relaxation, perturbation theory and Allen–Feldman sums in our DFT code (100 atoms): 920 s on 16 vCPUs (AMD EPYC)."]}